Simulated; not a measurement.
{"formula": "BaGa4O7", "space_group": "Pmn2_1", "property": "point defect", "of": {"defect": "interstitial H"}, "method": {"name": "r²SCAN supercell at one k-point, searched from several starting structures in PBEsol, corrected for its size, and set against HSE06's band edges", "program": "VASP 6.6.1, with our DFT code for the band edges and the permittivity, and pydefect 0.10.1 for the correction", "known_error": "Hydrogen's levels were 0.07 eV from measured ones on average in eight semiconductors, though in wide gaps it came out deep where a shallow state is also seen; formation energies were 0.5 eV off for Schottky and Frenkel pairs, nearly all in halides, and a like calculation of neutral oxygen vacancies was 0.8 eV off."}, "notes": ["Charges from +1 to −1 were calculated, in a supercell of 96 atoms whose images lie 10.5 Å apart. There, at one mean-value k-point, away from Γ, VASP relaxed eleven defect structures with PBEsol, and then, with r²SCAN, the best at each charge that the defect held. A relaxation stops, often at its first step in the second functional, once it is predicted to gain under 4 meV more in the first or 8 meV in the second, and that gain is counted. One that runs out of steps may have up to 50 meV left. The size correction (after Kumagai and Oba) uses a static permittivity of 10.8 to 15.2 by axis.", "Only its likeliest places were calculated, so a lower one may have been missed. Only the nearest neighbours are listed, so longer bonds may be left out. HSE06 often makes so wide a gap too narrow, by a few tenths of an eV or, in the widest, by over 2 eV, so levels may lie further from one edge or both than is given, and one just inside the true gap may be missed. The edges' error also passes into the formation energies of charged states, and of those with a shallow or localised carrier.", "The remaining notes are on the crystal's structure and ground state.", "The gap in r²SCAN is typically 20 to 30% too narrow, by our tests."], "caution": "Some of these results are doubtful; see the notes after them.", "values": {"host_band_gap_eV": 4.58, "stable_charges": [1, -1], "transition_levels": [{"charges": "+1/-1", "above_valence_band_eV": 4.11, "below_conduction_band_eV": 0.47}], "formation_energy_with_fermi_level_at_valence_band_top_eV": {"+1": -2.46, "-1": 5.77}, "formation_energy_with_fermi_level_in_mid_gap_eV": -0.17, "growth_for_these_energies": {"favours_the_defect": "most", "chemical_potentials_from_elements_at_0_K_eV": {"H": -0.71}, "in_equilibrium_with": ["H₂ gas at 1000 K and 1 bar"]}}, "structure": {"cell": {"a": 13.109, "b": 5.237, "c": 4.985}, "sites": [["Ba", "2a", 0, 0.1772, 0], ["Ga", "4b", 0.1172, 0.6782, 0.4955], ["Ga", "4b", 0.249, 0.1871, 0.4841], ["O", "2a", 0, 0.8244, 0.3799], ["O", "4b", 0.1265, 0.7232, 0.8597], ["O", "4b", 0.1282, 0.3399, 0.4109], ["O", "4b", 0.2319, 0.8505, 0.3551]], "relaxed_in": "r²SCAN", "starting_structure": "a calculated one from the Alexandria database"}, "ground_state": {"method": "r²SCAN", "program": "our DFT code", "energy_above_hull_meV_per_atom": 37, "magnetic_order": "none"}, "notes_on_the_results": {"notes": ["Aligned by the mean electrostatic potential, HSE06's valence-band top lies 0.78 eV below r²SCAN's, and its conduction-band bottom 0.35 eV above r²SCAN's, whose gap is 3.45 eV with the supercell's settings. Unless it is said below, a deep level stays put while those edges move, so its depth changes by that edge's shift.", "The level (+1/−1) takes more than one electron at once (negative U), and there the charge 0 lies 0.22 eV higher with its electron self-trapped (and its self-interaction taken out).", "At a charge of +1, it has 1 O at 1.08 Å. At a charge of −1, it has 2 Ga at 1.81 to 1.92 Å.", "The following capture's numbers are only for information, and aren't settled, since one of its two states is never stable. At a charge of 0 the defect can capture a hole from the valence-band top, which frees 4.33 eV. The atoms then move, by 5.3 amu^½ Å in mass-weighted distance, and give 1.94 eV to phonons, so the emission peaks at 2.39 eV. Of that relaxation, 0.37 eV is the correction for the cell's size, mostly for the ions' polarisation beyond it. The motion and its forces are only those within the cell. By the forces that set off that motion, the phonons' mean energy is 49 meV, and so the Huang–Rhys factor is 40. That makes the band 0.73 eV wide at half its height in the cold, and 0.85 eV at 300 K. The two states' parabolas cross 0.73 eV up, which is the classical barrier to capture without light. Any error in HSE06's gap passes into these energies. This capture is at the level (+1/0), 4.33 eV above the valence-band top and 0.25 eV below the conduction-band bottom. That isn't among the levels above, since the state at a charge of 0 misses being stable by 0.22 eV where it comes nearest. In that state the electron traps itself. 40% of its orbital is on one Ga, with 31% in all on two O nearby. The Ga's 4 bonds to O, of 1.79 to 1.89 Å, lengthen by between 0.07 and 0.28 Å. The Ga moves 0.34 Å relative to those neighbours.", "With the Fermi level at the valence-band top, the formation energy is 1.87 eV at a charge of 0. By these runs that charge is never stable.", "H₂ is taken as no richer than at 1000 K and 1 bar, and all else is at 0 K. Steam and hydrogen's other gaseous compounds are counted only as solids at 0 K, so in a crystal that hydrogen reduces easily the true formation energy is higher. With the Fermi level less than 2.46 eV above the valence-band top its energy is below zero, so it would form until it had pushed the Fermi level back.", "The remaining notes are on the crystal's structure and ground state.", "The crystal lies 37 meV per atom above another structure of this formula, one built by analogy with a form of BaFe₄O₇, in space group P6_3/m."]}, "run_times": {"this_property": ["Our DFT code, r²SCAN single point (24 atoms, 32 k-points): 17 s on 4 vCPUs (AMD EPYC).", "Our DFT code, HSE06 single point (24 atoms, 18 k-points): 84 s on 16 vCPUs (AMD EPYC).", "Our DFT code, r²SCAN single point with band energies (24 atoms, 64 k-points, bands at 4 k-points): 24 s on 4 vCPUs (AMD EPYC).", "Our DFT code, r²SCAN DFPT Γ-point phonons, permittivity and Born charges with their ground state (24 atoms, 32 k-points, further k-points of its own for the field's response): 2.0 min on 16 vCPUs (AMD EPYC).", "pydefect, finite-size charge corrections, 14 runs: 2 to 8 s each on 4 vCPUs (AMD EPYC), summing to 36 s.", "Its runs, timed or not, include those on the perfect crystal, and any on an element, but not those behind its hull of competing phases."]}}